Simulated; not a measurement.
{"formula": "CsTbSe4", "space_group": "P4/nbm", "property": "effective masses", "method": {"name": "r²SCAN+rVV10 without spin–orbit coupling or phonons, as the bare bands' conductivity masses, averaged over each edge's carriers at 300 K", "program": "Our DFT code and BoltzTraP2 26.3.1", "known_error": "We have no test with 4f electrons in the core, and in our tests against HSE06 with spin–orbit coupling, r²SCAN's mean masses were 8% off for the electrons of 12 semiconductors and 13% off for the holes of nine, which were mostly too light."}, "notes": ["A carrier's mass is the harmonic mean over directions.", "The distance to the next band is the least at one k-point, among the states within 0.1 eV of the edge.", "Real 4f levels, which are left out, can lie within the gap, and then take the place of a band edge.", "Values are capped at 50 mₑ. A heavier mass is only rough, and the interpolation's noise can make it far too light.", "Coordinates of k are in the reciprocal axes of the conventional cell.", "The remaining notes are on the crystal's structure and ground state.", "Tb is calculated as trivalent, with its 4f electrons held in the core, so their moment and levels are left out. Its PAW file is pslibrary's, regenerated with an added f projector that was set by agreement with VASP."], "caution": "The crystal's structure or ground state is in some doubt; see the notes after the results.", "values": {"electron_mass_mₑ": 0.49, "electron_masses_by_direction_mₑ": {"in the ab plane": 0.35, "along c": 2.6}, "electron_density_of_states_mass_mₑ": 1.9, "effective_density_of_conduction_states_at_300_K_per_cm3": 6.4e+19, "conduction_bottom_at": "near k = (0.27, 0.27, 0.03)", "distance_to_the_next_conduction_band_eV": 0.34, "hole_mass_mₑ": 0.46, "hole_masses_by_direction_mₑ": {"in the ab plane": 0.31, "along c": "over 50"}, "hole_density_of_states_mass_mₑ": 1.1, "effective_density_of_valence_states_at_300_K_per_cm3": 3e+19, "valence_top_at": "Γ", "distance_to_the_next_valence_band_eV": 0.75}, "structure": {"origin_choice": 2, "cell": {"a": 6.273, "c": 8.912}, "sites": [["Cs", "2a", 0.25, 0.25, 0], ["Tb", "2b", 0.25, 0.25, 0.5], ["Se", "8m", 0.1147, 0.8853, 0.3087]], "relaxed_in": "r²SCAN+rVV10", "starting_structure": "a calculated one from the Alexandria database"}, "ground_state": {"method": "r²SCAN+rVV10", "program": "our DFT code", "energy_above_hull_meV_per_atom": 0, "magnetic_order_without_4f_moments": "none"}, "notes_on_the_results": {"notes": ["Holes, whose edge lies at Γ: 0.31 mₑ in the ab plane and 150 along c, with a harmonic mean of 0.46. Their density-of-states mass, with all bands and valleys, is 1.12 mₑ. At the edge's own wavevector, the next band lies 0.84 eV lower. Among the states within 0.1 eV of the edge, that vertical distance falls to about 0.75 eV.", "The remaining notes are on the crystal's structure and ground state.", "At its size, the gap in r²SCAN+rVV10 is typically 20 to 40% too narrow, by our tests, and can be under half the real one."]}, "run_times": {"this_property": ["Our DFT code, r²SCAN+rVV10 single point with band energies, 2 runs (12 atoms, 64 k-points): 20 s (bands at 1 k-point) and 28 s (bands at 24 k-points) on 4 vCPUs (Intel Xeon).", "Our DFT code, r²SCAN+rVV10 single point with band energies, 5 runs (12 atoms, 64 k-points): from 25 s (bands at 145 k-points) to 43 s (bands at 320 k-points) on 16 vCPUs (Intel Xeon), summing to 2.7 min.", "BoltzTraP2, band interpolation and Boltzmann transport (12 atoms, 5 bands, 623 irreducible k-points): 9 s on 4 vCPUs (Intel Xeon).", "Together these used 47 vCPU-minutes."]}}